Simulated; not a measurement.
{"formula": "Ni5O8", "space_group": "C2/m", "property": "electronic permittivity and Born charges", "method": {"name": "HSE06 perturbation theory, with the ions held, on the structure from r²SCAN+U (U = 2.4 eV on Ni), in its magnetic order", "program": "dft", "known_error": "In our tests of HSE06 on 15 magnetic insulators, beside four in which it gave no value or didn't finish, the electronic permittivity was typically 6% from the measured one, and no crystal's mean error was much over 10%, except in two compounds of Eu, whose values were 20 and 51% too high."}, "notes": ["The indices and the reflectance, at normal incidence, hold well below the gap and above the vibrations, and the polarisability is by Clausius and Mossotti's relation. A single permittivity is a mean over directions, and the single index and the reflectance follow from the mean electronic permittivity. The principal indices are listed lowest first, and the birefringence is their spread.", "Tensors have x along a and y in the plane of a and b, and a Born tensor is that of the atom at its site's listed position, with a row for each direction of the field. An element's sites are numbered in the structure's order.", "The structure's stability wasn't tested in HSE06.", "The remaining notes are on the crystal's structure and ground state.", "In our tests on oxides of divalent Mn or Ni, the gap in r²SCAN with a U was mostly too narrow, by up to 1.8 eV.", "r²SCAN+U can choose the wrong magnetic order, or give one to a crystal that really has none."], "caution": "Some of these results are doubtful; see the notes after them.", "structure": {"cell": {"a": 9.287, "b": 5.593, "c": 4.774, "beta": 97.24}, "sites": [["Ni", "2a", 0, 0, 0], ["Ni", "4h", 0, 0.252, 0.5], ["Ni", "4i", 0.2908, 0, 0.9367], ["O", "4i", 0.1034, 0, 0.354], ["O", "4i", 0.3897, 0, 0.6069], ["O", "8j", 0.1165, 0.2285, 0.8511]], "relaxed_in": "r²SCAN+U (U = 2.4 eV on Ni)", "starting_structure": "a guess, made by putting other elements into another crystal's structure, and relaxing or resizing it with learned potentials"}, "values": {"electronic_permittivity": 8.49, "refractive_index": 2.91, "principal_refractive_indices": [2.537, 3.063, 3.105], "birefringence": 0.569, "reflectance_below_the_gap": 0.239, "electronic_polarisability_Å3_per_formula_unit": 21.0, "electronic_permittivity_tensor": [[6.44, 0, 0.08], [0, 9.64, 0], [0.08, 0, 9.38]], "born_charges_e": [{"site": "Ni1", "mean": 2.67, "tensor": [[1.61, 0, -1.27], [0, 2.45, 0], [-1.5, 0, 3.95]]}, {"site": "Ni2", "mean": 3.1, "tensor": [[0.85, 0, 0.44], [0, 4.62, 0], [0.4, 0, 3.84]]}, {"site": "Ni3", "mean": 2.07, "tensor": [[2.87, 0, 0.38], [0, 1.72, 0], [0.37, 0, 1.62]]}, {"site": "O1", "mean": -1.88, "tensor": [[-0.67, 0, 0.45], [0, -2.75, 0], [0.35, 0, -2.24]]}, {"site": "O2", "mean": -1.32, "tensor": [[-0.74, 0, 0.34], [0, -2.32, 0], [0.54, 0, -0.89]]}, {"site": "O3", "mean": -1.65, "tensor": [[-1.56, -0.28, -0.49], [-0.6, -1.24, 0.33], [-0.45, 0.58, -2.16]]}]}, "ground_state": {"method": "r²SCAN+U", "program": "dft", "energy_above_hull_meV_per_atom": 83, "magnetic_order": "antiferromagnetic"}, "notes_on_the_results": {"notes": ["Where the gap without exact exchange is narrow or closed, as it is here, HSE06's electronic permittivity can be far off."]}, "run_times": {"this_property": ["HSE06 single point (13 atoms, 64 k-points, spin-polarised): 3.6 min on 16 vCPUs (Intel Xeon).", "HSE06 DFPT permittivity and Born charges with their ground state (13 atoms, 64 k-points, spin-polarised): 33 min on 16 vCPUs (AMD EPYC).", "Together these used 9.8 vCPU-hours."]}}